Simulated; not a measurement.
{"formula": "K2LiAlH6", "space_group": "R-3m", "property": "point defect", "of": {"defect": "Ba on K's site", "site": ["K", "6c", 0, 0, 0.127]}, "method": {"name": "r²SCAN supercell at one k-point, searched from several starting structures in PBEsol, corrected for its size, and set against HSE06's band edges", "program": "VASP 6.6.1, with our DFT code for the band edges and the permittivity, and pydefect 0.10.1 for the correction"}, "notes": ["Charges from +1 to −1 were calculated, in a supercell of 60 atoms whose images lie 9.6 Å apart. There, at one mean-value k-point, away from Γ, VASP relaxed eleven defect structures with PBEsol, and then, with r²SCAN, the best at each charge that the defect held. A relaxation stops, often at its first step in the second functional, once it is predicted to gain under 4 meV more in the first or 8 meV in the second, and that gain is counted. One that runs out of steps may have up to 50 meV left. The size correction (after Kumagai and Oba) uses a static permittivity of 7.5 to 8.3 by axis. Of two sites it is on the one that is lowest at a charge of +1, by 0.07 eV in PBEsol. Its other charges were started only there, and on another site its levels may differ.", "The remaining notes are on the crystal's structure and ground state.", "The gap in r²SCAN is typically 20 to 30% too narrow, by our tests."], "caution": "Some of these results are doubtful; see the notes after them.", "values": {"host_band_gap_eV": 3.69, "stable_charges": [1, 0], "transition_levels": [{"charges": "+1/0", "above_valence_band_eV": 3.59, "below_conduction_band_eV": 0.1, "kind": "shallow donor"}], "formation_energy_with_fermi_level_at_valence_band_top_eV": {"+1": -2.06, "0": 1.53}, "formation_energy_with_fermi_level_in_mid_gap_eV": -0.21, "growth_for_these_energies": {"chemical_potentials_from_elements_at_0_K_eV": {"Ba": -1.38, "K": -0.06}, "in_equilibrium_with": ["solid LiH from the Materials Project", "solid BaAl₄ from the Materials Project", "solid K₂Al₃ (structure by analogy)", "solid KH from the Materials Project"]}}, "structure": {"cell": {"a": 5.564, "c": 27.142}, "sites": [["K", "6c", 0, 0, 0.127], ["K", "6c", 0, 0, 0.2863], ["Li", "6c", 0, 0, 0.4075], ["Al", "3a", 0, 0, 0], ["Al", "3b", 0, 0, 0.5], ["H", "18h", 0.1445, 0.8555, 0.4608], ["H", "18h", 0.1512, 0.8488, 0.0372]], "relaxed_in": "r²SCAN", "starting_structure": "a calculated one from the Materials Project"}, "ground_state": {"method": "r²SCAN", "program": "our DFT code", "energy_above_hull_meV_per_atom": 0, "magnetic_order": "none"}, "notes_on_the_results": {"notes": ["Aligned by the mean electrostatic potential, HSE06's valence-band top lies 0.38 eV below r²SCAN's, and its conduction-band bottom 0.06 eV above r²SCAN's, whose gap is 3.25 eV with the supercell's settings. Unless it is said below, a deep level stays put while those edges move, so its depth changes by that edge's shift.", "The level (+1/0) is shallow: no deeper state of its electron was found by a search that began in PBEsol, and a hydrogen-like model with a calculated band mass of 0.45 free-electron masses binds it by roughly 0.1 eV.", "At a charge of +1, it has 12 H at 2.70 to 2.74 Å and 3 Al at 3.38 Å, where K had 12 H at 2.79 to 2.84 Å and 3 Al at 3.39 Å.", "By these energies the crystal can't form from H₂ at 1000 K and 1 bar (−0.71 eV for H), so the growth that needs the least of that gas is taken, whether or not it is the best.", "At a charge of −1 the extra electrons spread widely from each of the search's usual starting structures that settled in PBEsol, whose conduction band lies too low. So four distorted starting structures were relaxed again at a k-point where that band lies 0.37 eV higher. None gave a settled structure with those electrons localised in the gap. A DX centre isn't ruled out.", "With the Fermi level less than 2.06 eV above the valence-band top its energy is below zero, so it would form until it had pushed the Fermi level back.", "Only the nearest neighbours are listed, so longer bonds may be left out. HSE06 often makes so wide a gap too narrow, by a few tenths of an eV or, in the widest, by over 2 eV, so levels may lie further from one edge or both than is given, and one just inside the true gap may be missed. The edges' error also passes into the formation energies of charged states, and of those with a shallow or localised carrier."], "on_the_method": {"known_error": "Twenty donors' levels were 0.15 eV from measured ones on average, but the seven deeper than 0.1 eV were 0.4 off and the worst 1.4; formation energies were 0.5 eV off for Schottky and Frenkel pairs, nearly all in halides, and a like calculation of neutral oxygen vacancies was 0.8 eV off."}}, "run_times": {"this_property": ["Our DFT code, r²SCAN single point (20 atoms, 32 k-points): 5 s on 4 vCPUs (AMD EPYC).", "Our DFT code, HSE06 single point with band energies (20 atoms, 25 k-points, bands at 1 k-point): 47 s on 16 vCPUs (AMD EPYC).", "Our DFT code, r²SCAN single point with band energies (20 atoms, 108 k-points, bands at 4 k-points): 7 s on 4 vCPUs (AMD EPYC).", "Our DFT code, r²SCAN DFPT Γ-point phonons, permittivity and Born charges with their ground state (20 atoms, 32 k-points, further k-points of its own for the field's response): 18 s on 16 vCPUs (AMD EPYC).", "pydefect, finite-size charge corrections, 10 runs: 2 to 3 s each on 4 vCPUs, summing to 25 s.", "Its runs, timed or not, include those on the perfect crystal, and any on an element, but not those behind its hull of competing phases."]}}